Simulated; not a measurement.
{"formula": "Ag2CdSiSe3S", "space_group": "Cm", "property": "point defect", "of": {"defect": "N on S's site"}, "method": {"name": "r²SCAN+rVV10 supercell at one k-point, searched from several starting structures in PBEsol, corrected for its size, and set against HSE06's band edges", "program": "VASP 6.6.1, with our DFT code for the band edges and the permittivity, and pydefect 0.10.1 for the correction", "known_error": "Twenty-four acceptors' levels were 0.26 eV from measured ones on average, and mostly too deep; formation energies were 0.5 eV off for Schottky and Frenkel pairs, nearly all in halides, and a like calculation of neutral oxygen vacancies was 0.8 eV off."}, "notes": ["Charges from +1 to −1 were calculated, in a supercell of 48 atoms whose images lie 10.8 Å apart. There, at one mean-value k-point, away from Γ, VASP relaxed eight defect structures with PBEsol, and then, with r²SCAN+rVV10, the best at each charge that the defect held. A relaxation stops, often at its first step in the second functional, once it is predicted to gain under 4 meV more in the first or 8 meV in the second, and that gain is counted. One that runs out of steps may have up to 50 meV left. The size correction (after Kumagai and Oba) uses a static permittivity of 8.9 to 10.6 by axis.", "N₂ is taken as no richer than at 1000 K and 1 bar, and all else is at 0 K.", "Only the nearest neighbours are listed, so longer bonds may be left out.", "The remaining notes are on the crystal's structure and ground state.", "r²SCAN+rVV10 puts Cu's and Ag's filled d levels too high, so such a compound's gap is typically 0.6 to 1.1 eV too narrow, and can close."], "caution": "Some of these results are doubtful; see the notes after them.", "structure": {"cell": {"a": 8.05, "b": 8.149, "c": 7.134, "beta": 123.69}, "sites": [["Ag", "4b", 0, 0.2303, 0], ["Cd", "2a", 0.5122, 0, 0.4839], ["Si", "2a", 1.0114, 0, 0.4836], ["Se", "2a", 0.6703, 0, 0.2408], ["Se", "4b", 0.1157, 0.2221, 0.7178], ["S", "2a", 0.1257, 0, 0.2758]], "relaxed_in": "r²SCAN+rVV10", "starting_structure": "a calculated one from the Open Quantum Materials Database"}, "values": {"host_band_gap_eV": 1.52, "stable_charges": [0, -1], "transition_levels": [{"charges": "0/-1", "above_valence_band_eV": 0.11, "below_conduction_band_eV": 1.41, "kind": "shallow acceptor"}], "formation_energy_with_fermi_level_at_valence_band_top_eV": {"0": 3.17, "-1": 3.28}, "formation_energy_with_fermi_level_in_mid_gap_eV": 2.52, "growth_for_these_energies": {"favours_the_defect": "most", "chemical_potentials_from_elements_at_0_K_eV": {"N": -1.12, "S": -0.31}, "in_equilibrium_with": ["the phases into which the crystal would decompose, in its place", "solid SiS₂ from the Materials Project", "solid Ag₈SiSe₆ from Alexandria", "solid Cd₄SiSe₆ from the Materials Project", "solid AgSe₂ (structure by analogy)", "solid CdSe from the Materials Project", "solid Si₃N₄ from the Materials Project"]}}, "ground_state": {"method": "r²SCAN+rVV10", "program": "our DFT code", "energy_above_hull_meV_per_atom": 43, "magnetic_order": "none"}, "notes_on_the_results": {"notes": ["Aligned by the mean electrostatic potential, HSE06's valence-band top lies 0.39 eV below r²SCAN+rVV10's, and its conduction-band bottom 0.25 eV above r²SCAN+rVV10's, whose gap is 0.88 eV with the supercell's settings. Unless it is said below, a deep level stays put while those edges move, so its depth changes by that edge's shift.", "The level (0/−1) is shallow: no deeper state of its hole was found by a search that began in PBEsol, and a hydrogen-like model with a calculated band mass of 0.76 free-electron masses binds it by roughly 0.11 eV.", "At a charge of −1, it has 1 Si at 1.66 Å, 1 Cd at 2.19 Å and 2 Ag at 2.20 Å, where S had 1 Si at 2.14 Å, 2 Ag at 2.49 Å and 1 Cd at 2.60 Å.", "These energies put the crystal 43 meV per atom above its competing phases of other formulas, so it is taken as level with them, which narrows the chemical potentials' range or fixes them.", "At a charge of +1 at least one starting structure didn't settle, or rearranged the whole cell, and is left out.", "With the Fermi level at the valence-band top, the formation energy is 3.50 eV at a charge of +1. By these runs that charge is never stable, and in a larger cell the defect may not keep it."]}, "run_times": {"this_property": ["Our DFT code, r²SCAN single point, 2 runs (8 atoms): 14 s (60 k-points) and 16 s (200 k-points) on 4 vCPUs.", "Our DFT code, r²SCAN single point with band energies, 3 runs (8 atoms): from 15 s (128 k-points, bands at 10 k-points) to 46 s (128 k-points, bands at 173 k-points) on 4 vCPUs, summing to 81 s.", "Our DFT code, HSE06 single point with band energies (8 atoms, 75 k-points, bands at 2 k-points): 1.7 min on 16 vCPUs (AMD EPYC).", "Our DFT code, r²SCAN DFPT Γ-point phonons, permittivity and Born charges with their ground state (8 atoms, 128 k-points, 432-point k-mesh for the density and further k-points of its own for the field's response): 2.0 min on 16 vCPUs (AMD EPYC).", "pydefect, finite-size charge corrections, 8 runs: 2 to 4 s each on 4 vCPUs (AMD EPYC), summing to 25 s.", "Its runs, timed or not, include those on the perfect crystal, and any on an element, but not those behind its hull of competing phases."]}}